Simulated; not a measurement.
{"material": "Al0.67Sc0.33N with Gd on 16.7% of the cation sites, stress-free", "wanted": "its permittivity, stiffness and piezoelectric constants", "series": ["Wurtzites with 8 Gd on cation sites, in a cell of 48 formula units, stress-free: the host changes", "Al0.67Sc0.33N with 8 X on cation sites, in a cell of 48 formula units, stress-free: the element X changes", "Al0.67Sc0.33N with n Gd on cation sites, in a cell of 48 formula units, stress-free: the number n changes"], "method": "Plane-wave PAW DFT in our DFT code, at 0 K, in a neutral periodic cell of 48 formula units, Al24Sc16Gd8N48, with a smooth cutoff centred at 570 eV (510 in HSE06). Structures were searched with the learned potential PET-MAD, and relaxed on the forces of r²SCAN+rVV10. The cations are in one fixed quasi-random arrangement. The cell's a and c are relaxed, and it keeps its hexagonal shape. The 4f shell of Gd is held in the core. Values in r²SCAN, PBEsol, LDA and HSE06 are each relaxed again in that functional, on its own lattice. Gaps are between the last filled and the first empty level on four k-points that include Γ, after a search for lower electronic states. Optical permittivities and Born charges are by perturbation theory, on k-points that our DFT code refines. The ions' harmonic response, the stiffness and the Berry phases are by finite differences on the k-point (¼, ¼, ¼), and in HSE06 on those four points.", "definitions": "Permittivities are relative and at fixed strain, stiffnesses are at fixed field, and piezoelectric constants are the proper ones. All are those of one domain, with no part from moving walls, hopping defects or a change of phase. Axis 3 is c, from a cation to the anion that it bonds along c, and the tensors are averaged about it. d33f = e33/C33 and e31f = e31 − e33·C13/C33 are a clamped film's, kt² = e33²/(e33² + ε₀·ε33·C33), and the sound speed is the longitudinal one at open circuit. The effective polar frequency is that at which one vibration with all the Born charges' strength would give the ions' part of the permittivity. The shifts are means along axis 3, for a field or a strain along it, and linearity is tested only there. Coordinations are Hoppe's effective ones.", "known_errors": ["Mean errors of r²SCAN+rVV10 against measurements at room temperature, with marks that were set beforehand: undoped wurtzites' stiffness, 5% on 15 values (mark 10%); undoped wurtzites' piezoelectric constants, 17% on 6 values (mark 20%); undoped wurtzites' static permittivity, 8% on 5 values (mark 15%); AlScN's stiffness, 5% on 14 values (mark 10%) and 8% on 6 changes with doping (mark 50%); AlScN's piezoelectric constants e, 10% on 11 values (mark 20%) and 22% on 2 changes with doping (mark 50%); AlScN's piezoelectric constants d, 13% on 7 values (mark 30%); d33 in wurtzite alloys other than AlScN, 57% on 4 values (mark 30%), which misses; their gain in d33, 37% on 6 changes with doping (mark 50%); AlN alloys' coupling, 36% on 7 values (mark 30%) and 65% on 2 changes with doping (mark 50%), which misses; AlN alloys' sound speed, 6% on 5 values (mark 7%) and 20% on 3 changes with doping (mark 50%); AlN alloys' static permittivity, 19% on 8 values (mark 20%); wurtzites' optical permittivity, 12% on 11 values (mark 10%) and 37% on 5 changes with doping (mark 50%), which misses.", "For AlN and its alloys alone, the sizes were off by these amounts: static permittivity −35 to +15% (9 values); constants e −13 to +24% (14 values); constants d −22 to +28% (9 values); coupling −4 to +94% (7 values); stiffness −16 to +14% (19 values); optical permittivity −6 to −3% (3 values).", "Most alloys' measured values are films' or resonators', and laboratories differ by up to about half, so that error may not all be the method's. Strained films, GaN's piezoelectric constants and hosts other than AlN, GaN and ZnO weren't checked against measurements.", "Against denser k-meshes, in three alloys, the semilocal permittivities, stiffnesses and e33 moved by 0.2% at most, and the shears' e by under 2%.", "In 8 polar cells VASP, along our DFT code's patterns of shifts, differed on average by 12.6% in the ions' part of ε33, 1.2% in e33 and 0.3% in C33.", "In 12 nitride alloys, the standard deviation between two or three quasi-random arrangements was 0 to 8% in e33, 1 to 12% in d33f and 0 to 5% in ε33."], "phases": {"wurtzite": {"static_permittivity_33": {"r²SCAN+rVV10": 15.4, "r²SCAN": 15.41, "PBEsol": 16.59, "LDA": 16.41, "HSE06": 15.2}, "static_permittivity_11": {"r²SCAN+rVV10": 10.88, "r²SCAN": 10.92, "PBEsol": 11.46, "LDA": 11.29, "HSE06": 10.58}, "optical_permittivity_33": {"r²SCAN+rVV10": 5.7, "r²SCAN": 5.67, "PBEsol": 6.29, "LDA": 6.26, "HSE06": 5.35}, "optical_permittivity_11": {"r²SCAN+rVV10": 5.53, "r²SCAN": 5.5, "PBEsol": 6.04, "LDA": 6.04, "HSE06": 5.18}, "e33_C_per_m2": {"r²SCAN+rVV10": 2.69, "r²SCAN": 2.6, "PBEsol": 2.9, "LDA": 3.05, "HSE06": 2.69}, "e31_C_per_m2": {"r²SCAN+rVV10": -0.78, "r²SCAN": -0.74, "PBEsol": -0.8, "LDA": -0.84, "HSE06": -0.76}, "e15_C_per_m2": {"r²SCAN+rVV10": -0.28, "r²SCAN": -0.26, "PBEsol": -0.26, "LDA": -0.28, "HSE06": -0.25}, "d33_pm_per_V": {"r²SCAN+rVV10": 33.3, "r²SCAN": 31.0, "PBEsol": 45.4, "LDA": 48.3, "HSE06": 33.5}, "d31_pm_per_V": {"r²SCAN+rVV10": -12.8, "r²SCAN": -11.9, "PBEsol": -17.1, "LDA": -18.1, "HSE06": -12.8}, "d15_pm_per_V": {"r²SCAN+rVV10": -3.1, "r²SCAN": -2.9, "PBEsol": -3.1, "LDA": -3.1, "HSE06": -2.8}, "d33f_pm_per_V": {"r²SCAN+rVV10": 15.04, "r²SCAN": 14.45, "PBEsol": 18.3, "LDA": 18.61, "HSE06": 15.22}, "e31f_C_per_m2": {"r²SCAN+rVV10": -2.7, "r²SCAN": -2.55, "PBEsol": -3.1, "LDA": -3.34, "HSE06": -2.69}, "thickness_coupling_kt2_percent": {"r²SCAN+rVV10": 22.9, "r²SCAN": 21.6, "PBEsol": 26.5, "LDA": 28.1, "HSE06": 23.3}, "C33_GPa": {"r²SCAN+rVV10": 179, "r²SCAN": 180, "PBEsol": 158, "LDA": 164, "HSE06": 177}, "C11_GPa": {"r²SCAN+rVV10": 248, "r²SCAN": 248, "PBEsol": 239, "LDA": 251, "HSE06": 251}, "C12_GPa": {"r²SCAN+rVV10": 145, "r²SCAN": 140, "PBEsol": 143, "LDA": 153, "HSE06": 141}, "C13_GPa": {"r²SCAN+rVV10": 128, "r²SCAN": 125, "PBEsol": 126, "LDA": 134, "HSE06": 127}, "C44_GPa": {"r²SCAN+rVV10": 89, "r²SCAN": 88, "PBEsol": 86, "LDA": 90, "HSE06": 91}, "sound_speed_along_c_km_per_s": {"r²SCAN+rVV10": 7.18, "r²SCAN": 7.16, "PBEsol": 6.91, "LDA": 7.0, "HSE06": 7.17}, "gap_eV": {"r²SCAN+rVV10": 3.02, "r²SCAN": 3.06, "PBEsol": 2.61, "LDA": 2.55, "HSE06": 3.87}, "lattice_constants_A": {"r²SCAN+rVV10": [3.402, 5.062], "r²SCAN": [3.405, 5.084], "PBEsol": [3.408, 5.019], "LDA": [3.385, 4.956], "HSE06": [3.404, 5.067]}, "what_explains_them_in_r²SCAN+rVV10": {"c_over_a": 1.488, "mean_u": 0.4048, "least_and_most_buckling_of_a_column_A": [0.24, 0.67], "volume_per_cation_site_A3": 25.36, "density_g_per_cm3": 4.497, "by_element": {"Al": {"coordination": 3.9, "bond_A": 1.921, "bader_charge_e": 2.48, "born_charge_11_33_e": [2.7, 2.72], "shift_against_N_pm_per_MV_per_cm": 0.32, "shift_against_N_pm_per_percent_of_strain": 1.17}, "Sc": {"coordination": 4.0, "bond_A": 2.102, "bader_charge_e": 1.88, "born_charge_11_33_e": [3.05, 3.33], "shift_against_N_pm_per_MV_per_cm": 0.54, "shift_against_N_pm_per_percent_of_strain": 2.15}, "Gd": {"coordination": 4.1, "bond_A": 2.26, "bader_charge_e": 1.86, "born_charge_11_33_e": [3.22, 3.41], "shift_against_N_pm_per_MV_per_cm": 0.54, "shift_against_N_pm_per_percent_of_strain": 2.08}, "N": {"coordination": 3.5, "bond_A": 1.994, "bader_charge_e": -2.18, "born_charge_11_33_e": [-2.9, -3.04]}}, "largest_shear_stress_that_the_held_shape_leaves_GPa": 0.8, "effective_polar_frequency_11_33_per_cm": [546, 424], "ions'_part_of_the_permittivity_33": {"linear": 9.7, "between fields of ±1 MV/cm": 9.67}, "with_the_ions_clamped": {"e33_C_per_m2": -0.52, "C33_GPa": 327}, "ions'_part_of_e33_C_per_m2": {"linear": 3.2, "between strains of ±0.5%": 3.21}}}}, "changes": {"from": "AlN with Sc on 33.3% of the cation sites, stress-free", "the wurtzite phase's static permittivity along c": {"r²SCAN+rVV10": 2.47, "r²SCAN": 2.52, "PBEsol": 2.68, "LDA": 2.65, "HSE06": 2.42, "methods_agree_on_the_sign": "yes"}, "the wurtzite phase's e33, in C/m²": {"r²SCAN+rVV10": 0.17, "r²SCAN": 0.19, "PBEsol": 0.21, "LDA": 0.2, "HSE06": 0.16, "methods_agree_on_the_sign": "yes"}, "the wurtzite phase's d33 with its plane clamped, in pm/V": {"r²SCAN+rVV10": 2.98, "r²SCAN": 3.13, "PBEsol": 3.78, "LDA": 3.32, "HSE06": 3.05, "methods_agree_on_the_sign": "yes"}, "the wurtzite phase's thickness coupling kt², in %": {"r²SCAN+rVV10": 1.9, "r²SCAN": 2.3, "PBEsol": 2.5, "LDA": 1.7, "HSE06": 1.9, "methods_agree_on_the_sign": "yes"}, "the wurtzite phase's C33, in GPa": {"r²SCAN+rVV10": -30, "r²SCAN": -33, "PBEsol": -27, "LDA": -23, "HSE06": -31, "methods_agree_on_the_sign": "yes"}}, "r²SCAN+rVV10_structure_of_the_wurtzite_phase": {"cell_A": [[10.205, 0.0, 0.0], [0.0, 11.784, 0.0], [0.0, 0.0, 10.124]], "fractional_positions": {"Al": "0.0014 0.0093 0.0060; 0.1649 0.2380 0.0155; 0.9903 0.1536 0.2492; 0.9944 0.0061 0.5020; 0.9967 0.1522 0.7559; 0.1609 0.9304 0.2549; 0.0061 0.5068 0.5100; 0.0023 0.6788 0.7675; 0.1584 0.9247 0.7551; 0.3462 0.1624 0.2568; 0.5063 0.4049 0.2676; 0.5154 0.2487 0.4991; 0.3411 0.4953 0.0212; 0.4952 0.7547 0.0098; 0.5024 0.9212 0.2527; 0.4918 0.7517 0.4992; 0.4902 0.9162 0.7586; 0.8405 0.2378 0.0045; 0.6675 0.1692 0.2461; 0.8319 0.2395 0.5000; 0.6724 0.1567 0.7596; 0.8324 0.9313 0.2498; 0.6644 0.4938 0.5003; 0.8429 0.9273 0.7657", "Sc": "0.1701 0.4087 0.2317; 0.0008 0.4913 0.9981; 0.1703 0.7626 0.9849; 0.1647 0.7606 0.5103; 0.3249 0.9993 0.0069; 0.4936 0.2492 0.9952; 0.3362 0.9926 0.4860; 0.3310 0.1570 0.7425; 0.4972 0.4070 0.7256; 0.3359 0.6800 0.2368; 0.3372 0.5091 0.4758; 0.3345 0.6714 0.7529; 0.6635 0.0018 0.9891; 0.8334 0.3992 0.2614; 0.8312 0.7666 0.9963; 0.6554 0.6690 0.2467", "Gd": "0.1623 0.2426 0.4788; 0.1782 0.4148 0.7594; 0.0029 0.6732 0.2364; 0.6656 0.0137 0.5024; 0.8424 0.3981 0.7295; 0.6614 0.4903 0.9991; 0.8315 0.7557 0.5006; 0.6598 0.6753 0.7463", "N": "0.9993 0.0009 0.1927; 0.1668 0.2254 0.2113; 0.9731 0.1556 0.4340; 0.1559 0.4301 0.4479; 0.9993 0.9987 0.6939; 0.1489 0.2316 0.7011; 0.0027 0.1660 0.9491; 0.1822 0.4047 0.9952; 0.9935 0.4865 0.1972; 0.1776 0.7813 0.1896; 0.0106 0.6587 0.4579; 0.1484 0.9315 0.4423; 0.0081 0.5272 0.7051; 0.1579 0.7627 0.7267; 0.9991 0.6684 0.9621; 0.1502 0.9345 0.9406; 0.3357 0.0035 0.2190; 0.5005 0.2492 0.2024; 0.3666 0.1647 0.4460; 0.5111 0.4058 0.4583; 0.3279 0.9866 0.7010; 0.5188 0.2290 0.6900; 0.3198 0.1672 0.9503; 0.4718 0.4137 0.9331; 0.3553 0.4943 0.2140; 0.4992 0.7704 0.1933; 0.3341 0.6843 0.4457; 0.5018 0.9006 0.4365; 0.3436 0.5112 0.6786; 0.4842 0.7713 0.6850; 0.3444 0.6561 0.9699; 0.4866 0.9046 0.9447; 0.6615 0.0076 0.2085; 0.8347 0.2283 0.1897; 0.6725 0.1952 0.4288; 0.8422 0.4132 0.4764; 0.6634 0.9922 0.7350; 0.8325 0.2066 0.6844; 0.6767 0.1746 0.9446; 0.8446 0.3913 0.9547; 0.6601 0.4860 0.2221; 0.8173 0.7733 0.2100; 0.6413 0.6538 0.4619; 0.8482 0.9324 0.4350; 0.6628 0.4928 0.6930; 0.8525 0.7694 0.7317; 0.6545 0.6806 0.9727; 0.8472 0.9377 0.9511"}}, "run_times": ["one phase's search with PET-MAD, and its r²SCAN+rVV10 relaxations in our DFT code, 2 runs (96 atoms): 161 to 212 s each on 8 vCPUs (AMD EPYC).", "r²SCAN+rVV10 relaxations and responses to fields and strains, for 1 phase, in our DFT code (96 atoms): 1,146 s on 16 vCPUs (AMD EPYC).", "the phases relaxed again in r²SCAN, in our DFT code, with steps from PET-MAD (96 atoms): 69 s on 8 vCPUs (AMD EPYC).", "r²SCAN relaxations and responses to fields and strains, for 1 phase, in our DFT code (96 atoms): 619 s on 16 vCPUs (AMD EPYC).", "the phases relaxed again in PBEsol, in our DFT code, with steps from PET-MAD (96 atoms): 67 s on 8 vCPUs (AMD EPYC).", "PBEsol relaxations and responses to fields and strains, for 1 phase, in our DFT code (96 atoms): 644 s on 16 vCPUs (AMD EPYC).", "the phases relaxed again in LDA, in our DFT code, with steps from PET-MAD (96 atoms): 62 s on 8 vCPUs (AMD EPYC).", "LDA relaxations and responses to fields and strains, for 1 phase, in our DFT code (96 atoms): 509 s on 16 vCPUs (AMD EPYC).", "HSE06 relaxations and responses to fields and strains, for 1 phase, in our DFT code (96 atoms): 165 s on one H200."]}